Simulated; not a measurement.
{"property": "capture of carriers at a defect's level", "host": "zinc-blende InP", "formula": "InP", "space_group": "F-43m", "defect": "In on a site of P", "symbol": "In_P", "level": "(0/-1)", "series": ["Capture at the levels of In_P in zinc-blende InP", "Capture at the (0/-1) level of In_P in zinc-blende InP, alone and with a neighbouring defect", "Capture at the (0/-1) level of defects on a site of P in zinc-blende InP", "Capture at the (0/-1) level of In on an anion's site, in several hosts"], "method": "Every value is calculated by DFT, and not measured, in our plane-wave PAW DFT code. Each is under its method's name: the screened hybrid HSE06; DD-r²SCAN, which is r²SCAN with a share of 1/ε∞ = 0.103 of unscreened exact exchange; the middle-range hybrid HISS; or plain r²SCAN, whose gap is too narrow. The cell has 216 sites, on r²SCAN's lattice, with one mean-value k-point and smooth cutoffs centred on 300 eV (HSE06 and HISS) and 360 eV (DD-r²SCAN and r²SCAN). Each charge's start came from a search of many sites, shapes and spins in r²SCAN and HSE06. HSE06 relaxed those starts. To find two states that a downhill path joins, one charge's structure is then given the other charge and relaxed. Each method relaxed both states at those spins, and followed each along the line through the minima, with closed shells kept unpolarised. Lower electronic states were searched for at both minima's structures, and not at the other points. The points take a looser SCF tolerance than the default, which moved a test's energy by under 0.2 meV. Where the carrier leaves its orbital on the defect, the difference of the two curves is extended as a straight line. Levels have Kumagai and Oba's correction (Phys. Rev. B 89, 195205), and count from that method's own band edges. The ions beyond the cell are added, as a second vibration that a point charge displaces, to the relaxation energies, Huang–Rhys factors, light, barriers and cross-sections. Cross-sections follow Alkauskas, Yan and Van de Walle (Phys. Rev. B 90, 075202), on each method's anharmonic curves. All take HSE06's electron–phonon coupling with the bands within 26 meV of the edge, uncorrected for the cell's charge, and a point charge's Sommerfeld factor at HSE06's harmonic mean mass. That analysis is by our own code. There is no spin–orbit coupling, dispersion term, vibrational entropy or narrowing of the gap by vibrations.", "lab_check": {"result": "This kind missed most of the marks that were set before it was compared with measurements. Only its levels passed. The figures are HSE06's, mostly for Si, Ge and GaN, and no gate oxide or silicon nitride was checked.", "levels": "Passed in HSE06 and DD-r²SCAN, and missed in the other two. 55 of 57 were found, and missed by 0.13 eV on average (10% of the gap), and by up to 0.67. DD-r²SCAN's missed by 0.13, HISS's by 0.18 and r²SCAN's by 0.28. Differences within a host missed by 0.14 eV, which is 90% of their mean size, though those over 0.2 eV had the right sign in 93% of pairs. The only three in oxides (Ga₂O₃ and ZnO) were all about 0.4 eV too shallow (34 to 71% of their depth). HSE06's gaps of GaN and AlN are 8% too narrow, and the other hybrids' 5 to 16% too wide. Oxides' gaps may be further off.", "relaxation_energies": "Missed. 20 were too large by 0.17 eV on average (53% of the measured mean), as an offset and not a factor, and the other hybrids' were larger still. In GaN about 0.07 eV of that comes from how the measured ones are defined. Changes within a host were good to 28%, and those over 0.1 eV had the right sign in 96% of pairs. Ten phonon energies were 37% too low, largely as they leave out the ions beyond the cell.", "light": "Missed. All 16 energies were too low, by 0.45 eV on average (17%; DD-r²SCAN's missed by 12% and HISS's by 11%) and by up to 1.3 in ZnO, though changes over 0.2 eV within a host all had the right sign. Ten widths in GaN were within 11% on average, but their order was unreliable.", "cross_sections": "Missed badly. 30 of 44 got a value. The 16 that release under three times their relaxation energy were off by a median factor of 10, and by up to 10⁵. The other 14 were off by a median factor of about 6,000, and by up to 10¹⁰ or more, nearly all too low, as were all 7 at attractive centres.", "barriers": "Missed. The cross-sections' own had a value for only 11, which missed by 0.02 eV on average, or as much as their size. Of the 16 classical barriers on the curves, 8 were under 0.1 eV, and the rest were 0.12 to 2.3 eV. So a high barrier or a small cross-section here doesn't show that the real capture is slow."}, "known_error": "A random sample, of 69 levels of 25 defects, was repeated in HSE06 in a cell about twice as large, at one k-point. In gaps over 2 eV the levels moved by 0.3% of the gap on average, the relaxation energies by 1.5% of their mean and the barriers by 5% of theirs. In narrower gaps those were 1.3%, 7% and 27%, the last mostly in a few cases. Cross-sections typically moved under twofold, but at worst by over 10⁵ (in Ge). By the later, fuller set of those repeats, about one in nine distances between the minima, and one in seven Huang–Rhys factors, moved by 10% or more. Searching 26 crossings in all coordinates changed their barriers by about 20% of their mean, and lowered 5 by over 0.1 eV. In a small cell, VASP's HSE06 repeated 172 sums of the two relaxation energies to 0.3% of their mean in the wider gaps, and to 0.5% in the narrower. In one more it ended in another electronic state, and was 55% higher. A barrier that rests on an extended curve is rough. Searching 47 defects again, with three times the random moves, found a state that was over 0.1 eV lower at 5 of their 154 stable charges (3%), all in oxides.", "definitions": "Q is the mass-weighted distance along the straight line from the higher charge's minimum (x = 0) to the lower's (x = 1). A charge's relaxation energy is its energy at the other's structure above its own minimum. Its phonon energy is from the cell's curvature along Q about that minimum, and its Huang–Rhys factor counts the phonons in its relaxation. A barrier on the curves is the least classical energy at which the two states meet, with the carrier at its band's edge. Tunnelling or a crossing off the line can make a real activation energy far lower, and a repulsive centre's field adds to it. Marcus's is (released − λ)²/4λ, for the mean relaxation energy λ, where the two are within twofold. A capture is inverted if it releases more than the final charge's relaxation energy. Light's energies are vertical ones, between the level and that band's edge. They're given where they lie in the gap and both charges keep the carrier on the defect, and don't show that it glows. A width is at half height, for a Gaussian. It takes one vibration along the line for all those in the cell, and so is narrower than they would give wherever soft and stiff ones both take part. A cross-section is for direct capture by many phonons alone, into one final structure, and is the coefficient over √(3kT/m), with the density-of-states mass. It leaves out capture through excited or hydrogen-like states, other vibrations, Auger capture and light, so a real one can be far larger. The carrier is taken to be in its band, though many oxides trap holes by themselves. A host's atom between the sites, with an empty site beside it, has sometimes just swung aside by about 1 Å, with its bonds whole. A small v is a vacancy.", "notes_with_values_in_HSE06_unless_they_name_another_method": ["Some of these results are doubtful; see the notes after them."], "band_gap_eV": {"HSE06": 1.35, "DD-r²SCAN": 1.48, "HISS": 1.73, "r²SCAN": 1.03}, "level_above_valence_band_eV": {"HSE06": 1.0, "DD-r²SCAN": 1.02, "HISS": 1.15, "r²SCAN": 0.78}, "distance_between_the_minima_u½Å": {"HSE06": 3.19, "DD-r²SCAN": 3.14, "HISS": 3.07, "r²SCAN": 3.28}, "longest_move_of_an_atom_Å": {"HSE06": 0.15, "DD-r²SCAN": 0.15, "HISS": 0.13, "r²SCAN": 0.16}, "part_of_each_relaxation_energy_from_ions_beyond_the_cell_eV": 0.03, "states": [{"charge": 0, "net_spin_μB": 2, "structure_in_HSE06": "One In lies on a 4-fold site of P, with 4 In at 2.68 to 2.81 Å.", "relaxation_energy_eV": {"HSE06": 0.24, "DD-r²SCAN": 0.24, "HISS": 0.26, "r²SCAN": 0.21}, "phonon_energy_meV": {"HSE06": 13, "DD-r²SCAN": 13, "HISS": 14, "r²SCAN": 12}, "Huang_Rhys_factor": {"HSE06": 17.0, "DD-r²SCAN": 17.0, "HISS": 18.0, "r²SCAN": 16.0}}, {"charge": -1, "net_spin_μB": 1, "structure_in_HSE06": "One In lies on a 4-fold site of P, with 4 In at 2.66 to 2.81 Å.", "relaxation_energy_eV": {"HSE06": 0.26, "DD-r²SCAN": 0.26, "HISS": 0.29, "r²SCAN": 0.23}, "phonon_energy_meV": {"HSE06": 14, "DD-r²SCAN": 14, "HISS": 16, "r²SCAN": 13}, "Huang_Rhys_factor": {"HSE06": 17.0, "DD-r²SCAN": 17.0, "HISS": 17.0, "r²SCAN": 17.0}}], "electron_capture": {"reaction": "In_P(0) + e⁻ → In_P(-1)", "centre": "neutral", "energy_released_eV": {"HSE06": 0.35, "DD-r²SCAN": 0.46, "HISS": 0.58, "r²SCAN": 0.25}, "barrier_rests_on_an_extended_curve_in": "HSE06, DD-r²SCAN, HISS and r²SCAN", "barrier_on_the_curves_eV": {"HSE06": 0.01, "DD-r²SCAN": 0.05, "HISS": 0.06, "r²SCAN": 0.0}, "Marcus's_barrier_eV": {"HSE06": 0.01, "DD-r²SCAN": 0.04, "HISS": 0.08, "r²SCAN": 0.0}, "emitted_light_eV": {"HSE06": 0.09, "DD-r²SCAN": 0.2, "HISS": 0.29}, "its_width_at_0_K_eV": {"DD-r²SCAN": 0.14, "HISS": 0.17}, "absorbed_light_that_frees_the_carrier_eV": {"HSE06": 0.59, "DD-r²SCAN": 0.69, "HISS": 0.84, "r²SCAN": 0.46}, "doubts_on_the_cross_section": "The coupling along the line is very weak, as it is where symmetry forbids it, so other vibrations, or a band just past the edge, may carry the capture. The coupling is that of one of several orbitals of nearly the same energy, so the carrier's own may differ.", "direct_multiphonon_cross_section_at_300_K_cm²": {"HSE06": 4e-19, "DD-r²SCAN": 1.5e-19, "HISS": 7.1e-20, "r²SCAN": 5.3e-19}, "its_range_among_the_hybrids_in_decades": 0.8, "in_HSE06": {"coupling_eV_per_u½Å": 0.0001, "coupling_taken_at": "In_P(-1)", "Sommerfeld_factor_at_300_K": 1.0, "coefficient_at_300_K_cm³_per_s": 1.7e-11, "cross_section_cm²": {"150 K": 5.8e-19, "450 K": 3e-19}, "its_activation_energy_near_300_K_eV": -0.02}}, "hole_capture": {"reaction": "In_P(-1) + h⁺ → In_P(0)", "centre": "attractive", "energy_released_eV": {"HSE06": 1.0, "DD-r²SCAN": 1.02, "HISS": 1.15, "r²SCAN": 0.78}, "barrier_rests_on_an_extended_curve_in": "HSE06, DD-r²SCAN, HISS and r²SCAN", "barrier_on_the_curves_eV": {"HSE06": 0.68, "DD-r²SCAN": 0.76, "HISS": 0.9, "r²SCAN": 0.43}, "Marcus's_barrier_eV": {"HSE06": 0.55, "DD-r²SCAN": 0.61, "HISS": 0.68, "r²SCAN": 0.36}, "emitted_light_eV": {"HSE06": 0.75, "DD-r²SCAN": 0.79, "HISS": 0.89, "r²SCAN": 0.57}, "its_width_at_0_K_eV": {"HSE06": 0.15, "DD-r²SCAN": 0.15, "HISS": 0.16, "r²SCAN": 0.13}, "absorbed_light_that_frees_the_carrier_eV": {"HSE06": 1.26, "DD-r²SCAN": 1.28, "HISS": 1.44, "r²SCAN": 1.01}, "doubts_on_the_cross_section": "In HSE06 the capture releases over three times its relaxation energy, where one vibration gives far too little, and other routes usually take over. The coupling is that of one of several orbitals of nearly the same energy, so the carrier's own may differ. An attractive centre often captures much faster through its hydrogen-like states.", "direct_multiphonon_cross_section_at_300_K_cm²": {"HSE06": 5.4e-22, "DD-r²SCAN": 9e-23, "HISS": 3.2e-24, "r²SCAN": 4.8e-19}, "its_range_among_the_hybrids_in_decades": 2.2, "in_HSE06": {"coupling_eV_per_u½Å": 0.0097, "coupling_taken_at": "In_P(0)", "Sommerfeld_factor_at_300_K": 5.4, "coefficient_at_300_K_cm³_per_s": 7.7e-15, "cross_section_cm²": {"150 K": "under 1e-24", "450 K": 4.7e-20}, "its_activation_energy_near_300_K_eV": 0.29}}, "agreement_between_methods": {"the_level_lies": {"in the gap's upper half": "HSE06, DD-r²SCAN, HISS and r²SCAN"}, "the_lower_barrier_on_the_curves_is": {"the electron's": "HSE06, DD-r²SCAN, HISS and r²SCAN"}, "the_electron's_capture_is": {"inverted": "HSE06, DD-r²SCAN, HISS and r²SCAN"}, "the_hole's_capture_is": {"inverted": "HSE06, DD-r²SCAN, HISS and r²SCAN"}, "range_of_λ_among_the_hybrids_as_percent_of_its_mean": 12}, "atoms_in_HSE06": {"orbital_that_takes_the_carrier": "By Löwdin's projections at x = 0.5 and one k-point, which can make like atoms differ, it has 28% on In1 (mostly p), 14% on In4 (mostly p), 14% on In3 (mostly p), 6% on P3 (mostly p) and 6% on P2 (mostly p), and 5% on the half of the atoms that is furthest from the defect.", "bonds_and_near_distances_that_change_most_Å_from_0_to_-1": ["In4–In1 2.807 → 2.678", "In3–In1 2.800 → 2.674", "In4–P4 2.553 → 2.602", "In3–P1 2.556 → 2.600", "P5–In3 2.525 → 2.563", "P3–In6 2.560 → 2.524"], "columns": "atom | place at x = 0, in Å from the defect's middle | move to x = 1, in Å | moments at x = 0 and 1, in μB | Bader charges likewise", "nearest_atoms": ["In1 | 0.00 0.00 0.00 | -0.07 0.00 0.00 | 0.53 0.26 | -0.09 -0.12", "In2 | 1.55 -1.55 1.54 | -0.01 0.05 -0.04 | 0.02 0.01 | 0.66 0.65", "In3 | -1.67 1.67 1.50 | 0.14 0.00 -0.01 | 0.20 0.04 | 0.74 0.66", "In4 | -1.68 -1.51 -1.67 | 0.15 0.02 0.00 | 0.20 0.04 | 0.74 0.66", "In5 | 1.51 1.68 -1.67 | 0.00 -0.04 0.03 | 0.21 0.23 | 0.74 0.75", "P1 | -3.01 0.04 2.93 | 0.01 0.04 -0.01 | 0.06 0.04 | -0.97 -0.98", "P2 | -0.03 3.01 2.93 | -0.01 0.07 0.07 | 0.06 0.00 | -0.97 -0.98", "P3 | -0.03 -2.94 -3.01 | -0.01 -0.07 -0.07 | 0.06 0.00 | -0.97 -0.98", "P4 | -3.01 -2.94 -0.03 | 0.02 0.01 -0.04 | 0.06 0.04 | -0.97 -0.98", "P5 | -3.07 3.08 -0.07 | 0.01 -0.01 0.04 | 0.03 0.00 | -0.97 -0.98", "In6 | -1.51 -4.41 -4.49 | -0.01 -0.04 -0.04 | 0.02 0.00 | 0.98 0.98"]}, "curves_in_HSE06": {"columns": "x | Q in u½Å | the cell's energy in eV above its own minimum, of In_P(0) | of In_P(-1). Brackets mark a point that the curve leaves out, as one charge's electrons are changing their state there or before it, and a dash one that wasn't obtained.", "points": ["-3.90 | -12.44 | (2.514) | –", "-2.77 | -8.83 | 1.377 | –", "-1.75 | -5.58 | 0.580 | –", "-0.81 | -2.59 | 0.132 | (0.498)", "0.00 | 0.00 | 0.000 | 0.236", "0.25 | 0.80 | 0.013 | 0.135", "0.50 | 1.59 | 0.053 | 0.061", "0.75 | 2.39 | 0.120 | 0.015", "1.00 | 3.19 | 0.216 | 0.000", "1.75 | 5.58 | (0.529) | 0.147", "2.51 | 8.00 | – | 0.608", "3.28 | 10.44 | – | 1.401", "4.09 | 13.02 | – | 2.591"]}, "host_crystal": {"primitive_cell_Å": ["2.9534 -2.9534 0.0000", "-2.9534 0.0000 -2.9533", "2.9534 2.9534 0.0000"], "supercell_matrix": [[-3, -6, -3], [-3, 0, 3], [-3, 0, -3]], "nearest_image_Å": 17.7, "means_over_directions_in_r²SCAN": {"optical_permittivity": 9.74, "static_permittivity": 12.7, "mean_longitudinal_optical_phonon_meV": 42}, "masses_of_one_band_and_valley_in_HSE06": {"electron": {"density_of_states": 0.081, "harmonic_mean": 0.081}, "hole": {"density_of_states": 0.68, "harmonic_mean": 0.17}}}, "notes_on_the_results": {"notes_with_values_in_HSE06_unless_they_name_another_method": ["In this host bonds that should be equal can come out slightly unequal. "]}, "run_times": ["HSE06 relaxation and search for lower electronic states in our DFT code, 3 runs (216 atoms): 39 to 55 s each on one H100.", "HSE06 in our DFT code: both charges' relaxations, the points of both curves, and the searches for lower electronic states (216 atoms): 510 s on one H100.", "HSE06 relaxation of the perfect supercell, and band edges in the primitive cell, in our DFT code (216 atoms): 16 s on one H200.", "HSE06 electron–phonon couplings with the band edges in our DFT code (216 atoms): 271 s on one H100.", "DD-r²SCAN in our DFT code: both charges' relaxations, the points of both curves, and the searches for lower electronic states (216 atoms): 531 s on one H100.", "DD-r²SCAN relaxation of the perfect supercell, and band edges in the primitive cell, in our DFT code (216 atoms): 21 s on one H200.", "HISS in our DFT code: both charges' relaxations, the points of both curves, and the searches for lower electronic states (216 atoms): 573 s on one H100.", "HISS relaxation of the perfect supercell, and band edges in the primitive cell, in our DFT code (216 atoms): 27 s on one H200.", "r²SCAN in our DFT code: both charges' relaxations, the points of both curves, and the searches for lower electronic states (216 atoms): 3,715 s on 32 vCPUs (AMD EPYC 9755).", "r²SCAN relaxation of the perfect supercell, and band edges in the primitive cell, in our DFT code (216 atoms): 27 s on 32 vCPUs (AMD EPYC)."]}